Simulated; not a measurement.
{"formula": "RbAgZrTe2S", "space_group": "P2_1/m", "property": "band gap", "method": {"name": "HSE06, without phonons or spin–orbit coupling, but for the values that name the coupling", "program": "dft", "known_error": "In our tests on nine compounds of Cu with an early transition metal, HSE06 was usually too wide, by 0.3 eV on average, and in two such oxides of Ag it was within 0.25."}, "notes": ["The change that spin–orbit coupling makes to the gap is from HSE06 made self-consistent with it.", "Coordinates of k are in the reciprocal axes of the conventional cell."], "structure": {"cell": {"a": 8.819, "b": 4.076, "c": 10.367, "beta": 111.98}, "sites": [["Rb", "2e", 0.2304, 0.25, 0.2325], ["Ag", "2e", 0.426, 0.25, 0.8959], ["Zr", "2e", 0.8291, 0.25, 0.3552], ["Te", "2e", 0.4013, 0.25, 0.6234], ["Te", "2e", 0.774, 0.25, 0.0634], ["S", "2e", 0.977, 0.25, 0.6244]], "relaxed_in": "r²SCAN+rVV10", "starting_structure": "a calculated one from the Open Quantum Materials Database"}, "values": {"band_gap_eV": 0.56, "gap_type": "indirect", "valence_top_at": "Γ", "conduction_bottom_at": "zone-boundary point k = (0, 0, 0.5)", "least_direct_gap_eV": 0.68, "least_direct_gap_at": "Γ", "band_gap_with_spin_orbit_eV": 0.52, "least_direct_gap_with_spin_orbit_eV": 0.64}, "ground_state": {"method": "r²SCAN+rVV10", "program": "dft", "energy_above_hull_meV_per_atom": 0, "band_gap_eV": 0.22, "band_gap_with_spin_orbit_eV": 0.19, "magnetic_order": "none"}, "notes_on_the_results": {"notes": ["The coupling changes the ground state's gap by at most a third, and on average narrows its direct gaps by under a third of the least one, so the bands are taken not to be inverted by it."]}, "run_times": {"this_property": ["HSE06 single point with band energies, 6 runs (12 atoms): from 12 s (12 k-points, bands at 5 k-points) to 46 s (48 k-points, bands at 5 k-points) on 16 vCPUs, summing to 3.0 min.", "HSE06 single point, 3 runs (12 atoms): from 26 s (30 k-points) to 33 s (48 k-points) on 16 vCPUs (Intel Xeon), summing to 86 s.", "HSE06+SOC single point (12 atoms, 30 k-points): 4.2 min on 16 vCPUs (Intel Xeon).", "HSE06+SOC single point with band energies (12 atoms, 30 k-points, bands at 7 k-points): 4.4 min on 32 vCPUs (Intel Xeon).", "Together these used 4.7 vCPU-hours."]}}